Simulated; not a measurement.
{"formula": "CaBiCuS3", "space_group": "P2_1/m", "property": "electric field gradients and quadrupole couplings", "method": {"name": "r²SCAN", "program": "dft", "known_error": "In our tests on 74 crystals, 83 quadrupole couplings of various elements lay typically 10% from the measured ones, and within 25% four times in five, though small ones can be far off."}, "notes": ["The gradients are for atoms at rest. Vzz is the tensor's principal value of largest size. A coupling is the size of eQVzz/h, for the isotope's tabulated quadrupole moment Q (Stone, IAEA, INDC(NDS)-0833, 2021, and for Bi arXiv:2503.19488). A site's number counts its element's sites in the structure's order. The gradients are calculated with harder PAW data than usual, which can change the gradients at elements other than Bi by about a tenth.", "Spin–orbit coupling is left out, which can move the gradients at and beside Bi. In our tests it moved some heavy elements' by next to nothing, and Bi's in Bi₂Se₃ by over half.", "The remaining notes are on the crystal's structure and ground state.", "r²SCAN puts Cu's and Ag's filled d levels too high, so such a compound's gap is typically 0.6 to 1.1 eV too narrow, and can close.", "With spin–orbit coupling a gap in r²SCAN is usually too narrow, so it needn't be nearer the real one than the gap without."], "caution": "Some of these results are doubtful; see the notes after them.", "structure": {"cell": {"a": 8.256, "b": 3.881, "c": 8.512, "beta": 101.06}, "sites": [["Ca", "2e", 0.1717, 0.25, 0.2329], ["Bi", "2e", 0.6644, 0.25, 0.1734], ["Cu", "2e", 0.0818, 0.25, 0.5799], ["S", "2e", 0.099, 0.25, 0.8647], ["S", "2e", 0.5873, 0.25, 0.8367], ["S", "2e", 0.789, 0.25, 0.5041]], "relaxed_in": "r²SCAN", "starting_structure": "a calculated one from the Alexandria database"}, "values": {"sites": {"Ca": {"Vzz_1e21_V_per_m2": 0.71, "asymmetry": 0.73, "isotope": "43Ca", "quadrupole_coupling_size_MHz": 0.698, "highest_NQR_line_MHz": 0.141}, "Bi": {"Vzz_1e21_V_per_m2": -12.6, "asymmetry": 0.37, "Vzz_axis": "towards a neighbouring S", "isotope": "209Bi", "quadrupole_coupling_size_MHz": 129, "highest_NQR_line_MHz": 21.2}, "Cu": {"Vzz_1e21_V_per_m2": 2.07, "asymmetry": 0.37, "isotope": "63Cu", "quadrupole_coupling_size_MHz": 11.0, "highest_NQR_line_MHz": 5.64}, "S1": {"Vzz_1e21_V_per_m2": -3.2, "asymmetry": 0.97, "isotope": "33S", "quadrupole_coupling_size_MHz": 5.36, "highest_NQR_line_MHz": 3.07}, "S2": {"Vzz_1e21_V_per_m2": 1.84, "asymmetry": 0.53, "isotope": "33S", "quadrupole_coupling_size_MHz": 3.08, "highest_NQR_line_MHz": 1.61}, "S3": {"Vzz_1e21_V_per_m2": 0.95, "asymmetry": 0.91, "isotope": "33S", "quadrupole_coupling_size_MHz": 1.59, "highest_NQR_line_MHz": 0.897}}}, "ground_state": {"method": "r²SCAN", "program": "dft", "energy_above_hull_meV_per_atom": 57, "magnetic_order": "none"}, "notes_on_the_results": {"notes": ["By Löwdin's projections, Bi's p orbital along the axis of Vzz holds 0.73 electrons, and the two across it 0.70 each on average. These counts move charge from anions to cations, so they compare only between sites with like neighbours, and to about 0.03 electron. In our tests an imbalance of under 0.2 electron followed the gradient poorly.", "Where the asymmetry is near 1, Vzz's sign and axis say little."]}, "run_times": {"this_property": ["r²SCAN single point with electric field gradients (12 atoms, 150 k-points, 800 eV cutoff): 1.8 min on 4 vCPUs (AMD EPYC).", "r²SCAN single point (12 atoms, 150 k-points): 30 s on 4 vCPUs (AMD EPYC).", "Together these used 9.2 vCPU-minutes."]}}